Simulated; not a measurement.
{"subject": "Segregation of Si in place of Rh to the Σ3 (112)[1-10] symmetric tilt boundary of RhAl (CsCl type)", "series": ["Guests in place of Rh at the Σ3 (112)[1-10] symmetric tilt boundary of RhAl (CsCl type), in which the guest changes", "Si in place of Rh at the grain boundaries of RhAl (CsCl type), in which the boundary changes"], "method": "Plane-wave PAW r²SCAN, at a cutoff of 450 eV, with no spin–orbit coupling, zero-point energy or entropy. The periodic cell has 192 sites and one guest for every 0.87 nm² of the boundary, 9.9 Å from its images. Its size is fixed, and its second boundary, whose atoms are held, is 14.8 Å away. The learned potential PET-MAD proposed forms at the boundary from 30 starts. r²SCAN relaxed 4 of those forms, mostly the likeliest to be lowest. The perfect crystal, in a cell of 128 sites, was searched likewise. Throughout, the perfect crystal included, the guest replaces one Rh atom. It may prefer another sort of site, which isn't compared here. A guest beside a vacancy wasn't tried, and a large one may lie lower there. Relaxations ran to 0.015 eV/Å, looser than the program's default, on 4 k-points with a Gaussian smearing of 0.25 eV. Each energy is a single point on 22 k-points, at a smearing of 0.15 eV, with a search for lower electronic states, extrapolated to no smearing. In those the program solves a few k-points and interpolates to the rest, which isn't its default, and the search's trials take a coarser mesh. The other cells' meshes are about as dense. The other methods are such single points on r²SCAN's lowest structures, scaled to their own volume of RhAl: PBEsol (360 eV, lengths × 0.9977) and RPBE (360 eV, lengths × 1.0142). Neighbours are an element's atoms up to 1.25 times as far as its nearest. A segregation energy is a form's energy less that of the guest's lowest form in the perfect crystal, so a negative one means that the boundary binds it. Whether the guest would dissolve or precipitate isn't tested.", "known_errors": "In our tests on 6 cases in conducting compounds, twice the area moved the lowest segregation energy by 0.03 eV on average (3% of the mean size, and at most 0.05 eV), and the change in the work of separation by 0.02 eV on average (2% of the mean size, and at most 0.03 eV). Harder searches on other potentials found a form over 0.05 eV lower, in the bulk or at the boundary, in 1 of 20 random cases, and on the faces in 1 of 20. The wider cells were of NiAl, RuAl and TiN, the searches were in those, ZrN and TaN, and neither had a silicide or an antisite.", "lab_check": "Too few measurements could be compared to pass or fail our segregation energies in conducting compounds. Against the only one, a loosely measured free energy in NiAl, r²SCAN bound the guest too strongly, by 438% of the measured size.", "clean_boundary": {"method": "r²SCAN", "crystal": "CsCl type", "sigma": 3, "disorientation_deg": 60.0, "energy_J_m2": 0.646, "excess_volume_A": 0.18, "work_of_separation_J_m2": 3.93, "roomiest_hole_radius_A": 1.9, "roomiest_hole_radius_in_the_bulk_A": 1.67, "repeat_in_coincidence_cells": 1, "found_by": "A search of 1,212 trials on interatomic potentials, ranked by the learned PET-MAD, varied the grains' slide, the boundary's number of atoms and its repeat, at the crystal's composition. r²SCAN relaxed the lowest candidates, and this is the lowest of those that ended soundly, or the simplest that ties with it."}, "in_the_perfect_crystal": [{"form": "in place of Rh", "r²SCAN": {"site_without_the_guest": {"neighbours": "8 Al at a mean 2.58 Å and 6 Rh at a mean 2.98 Å", "Voronoi_volume_A3": 13.2}, "guest_to_neighbours_A": {"Al": [2.61, 2.61, 2.61, 2.61, 2.61, 2.61, 2.61, 2.62], "Rh": [2.95, 2.95, 2.96, 2.97, 2.97, 2.98]}, "guest_Voronoi_volume_A3": 13.5, "largest_move_of_the_host_A": 0.04, "guest_Bader_charge_e": -1.26}}], "at_the_boundary": [{"form": "in place of Rh, 1.4 Å from the plane", "such_places_per_nm2": 9.2, "r²SCAN": {"site_without_the_guest": {"neighbours": "7 Al at a mean 2.58 Å and 6 Rh at a mean 2.95 Å", "Voronoi_volume_A3": 13.7}, "guest_to_neighbours_A": {"Rh": [2.4, 2.9, 2.91], "Al": [2.65, 2.67, 2.67, 2.67, 2.68, 2.68, 2.69]}, "guest_Voronoi_volume_A3": 14.1, "largest_move_of_the_host_A": 0.17, "guest_Bader_charge_e": -0.8, "segregation_energy_eV": -1.33}}, {"form": "in place of Rh, on the plane (the roomiest site)", "such_places_per_nm2": 4.6, "r²SCAN": {"site_without_the_guest": {"neighbours": "8 Al at a mean 2.62 Å and 6 Rh at a mean 3.04 Å", "Voronoi_volume_A3": 14.0}, "guest_off_that_site_A": 0.32, "guest_to_neighbours_A": {"Al": [2.49, 2.68, 2.68, 2.82, 2.83, 2.83, 2.84, 2.84], "Rh": [2.76, 2.76, 2.76, 2.76, 3.27, 3.28]}, "guest_Voronoi_volume_A3": 14.6, "largest_move_of_the_host_A": 0.23, "guest_Bader_charge_e": -0.9, "segregation_energy_eV": -0.57}}, {"form": "in place of Rh, 2.5 Å from the plane (the tightest site)", "such_places_per_nm2": 9.2, "r²SCAN": {"site_without_the_guest": {"neighbours": "8 Al at a mean 2.58 Å and 6 Rh at a mean 2.98 Å", "Voronoi_volume_A3": 13.3}, "guest_off_that_site_A": 0.34, "guest_to_neighbours_A": {"Al": [2.54, 2.57, 2.58, 2.59, 2.69, 2.69, 2.69, 2.82], "Rh": [2.63, 2.63, 2.89, 3.2, 3.26, 3.27]}, "guest_Voronoi_volume_A3": 13.6, "largest_move_of_the_host_A": 0.22, "guest_Bader_charge_e": -1.06, "segregation_energy_eV": -0.27}}], "lowest_form": {"segregation_energy_eV": {"r²SCAN": -1.33, "PBEsol": -1.24, "RPBE": -1.15}, "agreement": "The methods agree on the sign. In r²SCAN, PBEsol and RPBE the boundary binds the guest. They span 0.18 eV, or 14% of the largest."}, "cohesion": {"method": "The cell is parted at the weakest cut that was found for the clean boundary (others may be as weak) by 13 Å of vacuum, with a dipole correction, and relaxed. The change in the work of separation is the guest's energy on the faces less that in its lowest form at the boundary (Rice and Wang's measure), so a positive one strengthens it and a negative one embrittles it. This is ideal brittle parting, with no plasticity, and it matters only as far as the guest gathers there. r²SCAN relaxed 3 of the potential's forms on the faces.", "lab_check": "Too few measurements could be compared to pass or fail our changes to cohesion in conducting compounds. r²SCAN had the right sign for 0 of 2 guests that mechanical tests find to strengthen NiAl's boundaries, or for 2 of 2 with the guest left where the cut finds it. No other compound was checked.", "with_the_guest_in_its_lowest_form_on_or_just_under_either_face": {"form": "1.0 Å beyond the outermost plane of a face that ends in Al and Rh, with one Rh site left empty on the other face", "r²SCAN": {"site_without_the_guest": {"neighbours": "5 Al at a mean 2.50 Å and 3 Rh at a mean 2.93 Å"}, "guest_to_neighbours_A": {"Rh": [2.3, 2.3, 2.52], "Al": [2.54]}, "largest_move_of_the_host_A": 0.21, "guest_Bader_charge_e": 0.53, "change_in_work_function_eV": 0.18, "segregation_energy_eV": -3.71}, "change_in_work_of_separation_eV_per_guest": {"r²SCAN": -2.39, "PBEsol": -2.31, "RPBE": -1.93}, "at_this_coverage": {"r²SCAN": {"J_m2": -0.44, "percent_of_the_clean_work": -11.2}}, "agreement": "The methods agree on the sign. In r²SCAN, PBEsol and RPBE it lowers the work of separation of the boundary. They span 0.46 eV, or 19% of the largest."}, "with_the_guest_left_where_that_cut_finds_it": "the same form"}, "structure": {"about": "The lowest form at the boundary, relaxed in r²SCAN, in Å, from the guest outwards. The boundary is normal to z.", "cell": [[8.425, 5.159, 0.0], [-8.425, 5.159, 0.0], [0.0, 0.0, 29.547]], "atoms": "Si 0.00 0.00 0.00; Rh 0.00 0.07 2.40; Al 0.00 2.65 -0.15; Al -2.13 0.94 -1.29; Al 2.14 0.94 -1.29; Al 0.00 -2.67 -0.15; Al -2.23 -0.84 1.23; Al 2.23 -0.84 1.23; Al 0.00 -0.81 -2.57; Rh -2.03 -1.63 -1.27; Rh 2.04 -1.64 -1.27; Rh -2.12 1.78 1.19; Rh 2.13 1.78 1.19; Rh 0.00 1.76 -2.53; Al 0.00 -2.53 2.52; Al 0.00 2.66 2.53; Rh -2.10 -3.40 1.20; Rh 2.11 -3.40 1.20; Rh -4.21 0.06 -0.19; Rh 4.21 0.06 -0.19; Rh 0.00 -3.37 -2.59; Rh -2.11 3.48 -1.32; Rh 2.11 3.48 -1.32; Rh 2.10 0.06 -3.75; Rh -2.10 0.06 -3.75; Al -2.10 0.94 3.66; Al 2.10 0.94 3.66; Rh 2.10 -1.64 3.69; Rh -2.09 -1.64 3.69; Al -4.19 -2.54 -0.15; Al 4.20 -2.54 -0.16; Al 0.00 -0.77 4.89; Rh -4.23 0.08 2.58; Rh 4.23 0.08 2.58; Al -4.20 -0.80 -2.53; Al 4.20 -0.80 -2.53; Al 2.10 -2.50 -3.74; Al -2.10 -2.50 -3.75; Al 0.00 4.35 -2.54; Al 2.10 2.65 -3.75; Al -2.10 2.65 -3.75; Al 0.00 0.93 -4.97; Rh 0.00 -5.14 -0.19; Rh 0.00 1.79 4.93; Rh 0.00 -1.65 -5.00; Rh -4.23 1.79 -2.59; Rh 4.23 1.80 -2.59; Rh -2.10 3.50 3.71; Rh 2.11 3.50 3.71; Al -4.21 -2.53 2.54; Al 4.22 -2.53 2.54; Rh 0.00 -5.09 2.57; Rh 0.00 -3.34 4.97; Rh 0.00 3.51 -4.98; Al -6.31 -0.81 1.20; Al 6.31 -0.81 1.20; Rh 2.10 0.09 6.14; Rh -2.10 0.09 6.14; Al -6.32 0.92 -1.29; Al 6.32 0.92 -1.29; Al -4.21 -0.77 4.93; Al 4.21 -0.78 4.93; Al 0.00 -4.23 -4.99; Al 2.11 -0.78 -6.19; Al -2.11 -0.78 -6.19; Al 4.21 0.93 -4.98; Al -4.21 0.93 -4.98; Al 0.00 4.38 4.92; Rh 4.21 -1.64 -4.98; Rh -4.21 -1.64 -4.98; Rh -4.22 1.81 4.97; Rh 4.22 1.81 4.97; Rh 2.10 1.80 -6.19; Rh -2.11 1.80 -6.19; Al 2.11 -2.49 6.14; Al -2.11 -2.49 6.14; Al -2.11 2.67 6.13; Al 2.10 2.67 6.13; Rh 6.32 0.07 -3.76; Rh 2.11 -3.36 -6.19; Rh -6.32 0.07 -3.76; Rh -2.11 -3.36 -6.19; Al -6.33 0.94 3.68; Al 6.33 0.94 3.68; Rh 0.00 0.08 -7.40; Al 0.00 0.95 7.36; Rh 0.00 -1.62 7.36; Al 0.00 -2.49 -7.41; Al 0.00 2.67 -7.40; Rh 0.00 3.53 7.36; Al 0.00 -4.21 7.37; Rh 4.21 0.08 -7.40; Rh -4.22 0.08 -7.40; Al 4.21 0.95 7.37; Al -4.21 0.95 7.37; Rh 4.21 -1.62 7.37; Rh -4.21 -1.62 7.37; Rh 6.32 0.09 6.15; Rh -6.32 0.09 6.15; Al 2.10 -0.77 8.58; Al -2.11 -0.77 8.58; Al 4.21 -2.49 -7.40; Al -4.22 -2.49 -7.40; Al 6.32 -0.78 -6.19; Al -6.32 -0.78 -6.19; Al 2.10 0.95 -8.63; Al -2.11 0.95 -8.63; Rh 0.00 -5.08 -7.41; Rh 2.10 1.81 8.57; Rh -2.11 1.81 8.57; Rh 2.10 -1.63 -8.62; Rh -2.11 -1.63 -8.62; Rh 2.10 -3.35 8.58; Rh -2.11 -3.35 8.58; Rh 2.10 3.53 -8.62; Rh -2.11 3.53 -8.62; Rh 0.00 0.09 9.79; Al -0.01 -0.76 -9.85; Rh -0.01 1.81 -9.81; Al 0.00 -2.48 9.79; Al 0.00 2.68 9.79; Rh -0.01 -3.35 -9.81; Rh 4.21 0.09 9.79; Rh -4.22 0.09 9.79; Al 6.32 -0.77 8.58; Al -6.32 -0.77 8.58; Al 6.31 0.95 -8.64; Al 4.21 -0.76 -9.85; Al -4.22 -0.76 -9.85; Al -6.32 0.95 -8.64; Al 0.00 4.40 -9.85; Rh 4.21 1.81 -9.80; Rh -4.22 1.81 -9.80; Al 4.21 -2.48 9.79; Al -4.22 -2.48 9.79; Rh 0.00 -5.07 9.79; Al 2.10 0.95 11.02; Al -2.11 0.95 11.02; Rh 2.10 0.12 -11.07; Rh -2.11 0.12 -11.07; Rh 2.10 -1.62 11.01; Rh -2.11 -1.62 11.01; Al 2.10 -2.48 -11.10; Al -2.11 -2.48 -11.10; Al 2.10 2.68 -11.10; Al -2.11 2.68 -11.10; Rh 2.10 3.54 11.01; Rh -2.11 3.54 11.01; Al -0.01 -0.76 12.24; Al -0.01 0.99 -12.24; Rh -0.01 -1.61 -12.21; Rh -0.01 1.82 12.19; Rh -0.01 -3.34 12.19; Rh -0.01 3.55 -12.21; Al 6.31 0.96 11.02; Al -6.32 0.96 11.02; Rh 6.31 0.12 -11.07; Rh -6.32 0.12 -11.07; Al -0.01 -4.17 -12.24; Al 4.21 -0.76 12.24; Al -4.22 -0.76 12.24; Al 4.21 0.99 -12.24; Al -4.22 0.99 -12.24; Al 0.00 4.40 12.24; Rh 4.21 -1.61 -12.21; Rh -4.22 -1.61 -12.21; Rh 4.21 1.82 12.19; Rh -4.22 1.82 12.19; Rh 2.10 0.12 13.45; Rh -2.11 0.12 13.45; Al 2.10 -0.73 -13.58; Al -2.11 -0.73 -13.58; Rh 2.10 1.85 -13.58; Al 2.10 -2.47 13.48; Rh -2.11 1.85 -13.58; Al -2.11 -2.47 13.48; Al 2.10 2.69 13.48; Al -2.11 2.69 13.48; Rh 2.10 -3.30 -13.58; Rh -2.11 -3.30 -13.58; Al -0.01 0.99 14.63; Rh -0.01 -1.61 14.59; Rh 6.31 0.12 13.45; Rh -6.32 0.12 13.45; Al 6.31 -0.73 -13.58; Al -6.33 -0.73 -13.58; Rh -0.01 3.55 14.59; Al -0.01 -4.17 14.63; Al 4.21 0.99 14.63; Al -4.22 0.99 14.63; Rh 4.21 -1.61 14.59; Rh -4.22 -1.61 14.59"}, "run_times": ["relaxations with the learned potential PET-MAD, which propose the guest's sites, 3 runs (128 to 192 atoms): 100 to 131 s each on 16 vCPUs (AMD EPYC, Intel Xeon).", "r²SCAN relaxation, 8 runs (128 to 192 atoms): 104 to 348 s each on 8 vCPUs (AMD EPYC, Intel Xeon).", "r²SCAN single point, with a search for lower electronic states, in the DFT code (128 atoms): 32 s on one H100.", "r²SCAN single point, with a search for lower electronic states, in the DFT code, 4 runs (128 to 192 atoms): 195 to 745 s each on 16 vCPUs (AMD EPYC).", "PBEsol stresses of the perfect crystal, for its lattice, in the DFT code (2 atoms): 10 s on 16 vCPUs (AMD EPYC).", "PBEsol single point, with a search for lower electronic states, in the DFT code (128 atoms): 81 s on 16 vCPUs (AMD EPYC).", "PBEsol single point, with a search for lower electronic states, in the DFT code, 3 runs (128 to 192 atoms): 21 to 28 s each on one H100.", "RPBE stresses of the perfect crystal, for its lattice, in the DFT code (2 atoms): 8 s on 16 vCPUs (AMD EPYC).", "RPBE single point, with a search for lower electronic states, in the DFT code (128 atoms): 280 s on 16 vCPUs (Intel Xeon).", "RPBE single point, with a search for lower electronic states, in the DFT code, 4 runs (128 to 192 atoms): 17 to 28 s each on one H200.", "r²SCAN single point, with a search for lower electronic states, in the DFT code, 3 runs (192 atoms): 46 to 66 s each on one H200.", "PBEsol single point, with a search for lower electronic states, in the DFT code, 2 runs (192 atoms): 20 to 27 s each on one H200.", "r²SCAN relaxation (192 atoms): 16 s on one H100.", "r²SCAN relaxation, 3 runs (192 atoms): 308 to 491 s each on 16 vCPUs (AMD EPYC, Intel Xeon).", "r²SCAN relaxation (192 atoms): 16 s on one H200.", "RPBE single point, with a search for lower electronic states, in the DFT code (192 atoms): 38 s on one H100."]}